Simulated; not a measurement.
{"property": "capture of carriers at a defect's level", "host": "β-Si₃N₄", "formula": "Si3N4", "space_group": "P6_3/m", "defect": "C on a site of Si next to an interstitial H", "symbol": "C_Si–H_i", "level": "(0/-1)", "method": "Every value is calculated by DFT, and not measured, in our plane-wave PAW DFT code. Each is under its method's name: the screened hybrid HSE06; DD-r²SCAN, which is r²SCAN with a share of 1/ε∞ = 0.248 of unscreened exact exchange; the middle-range hybrid HISS; or plain r²SCAN, whose gap is too narrow. The cell has 168 sites, on r²SCAN's lattice, with one mean-value k-point and smooth cutoffs centred on 480 eV (HSE06 and HISS) and 510 eV (DD-r²SCAN and r²SCAN). Each charge's start came from a search of many sites, shapes and spins in r²SCAN and HSE06, on an earlier build. HSE06 relaxed those starts. To find two states that a downhill path joins, one charge's structure is then given the other charge and relaxed. Each method relaxed both states at those spins, and followed each along the line through the minima, with closed shells kept unpolarised. Lower electronic states were searched for at both minima's structures, and not at the other points. The points take a looser SCF tolerance than the default, which moved a test's energy by under 0.2 meV. Where the carrier leaves its orbital on the defect, the difference of the two curves is extended as a straight line. Levels have Kumagai and Oba's correction (Phys. Rev. B 89, 195205), and count from that method's own band edges. The ions beyond the cell are added, as a second vibration that a point charge displaces, to the relaxation energies, Huang–Rhys factors, light, barriers and cross-sections. Cross-sections follow Alkauskas, Yan and Van de Walle (Phys. Rev. B 90, 075202), on each method's anharmonic curves. All take HSE06's electron–phonon coupling with the bands within 26 meV of the edge, uncorrected for the cell's charge, and a point charge's Sommerfeld factor at HSE06's harmonic mean mass. That analysis is by our own code. There is no spin–orbit coupling, dispersion term, vibrational entropy or narrowing of the gap by vibrations.", "lab_check": {"result": "This kind missed most of the marks that were set before it was compared with measurements. Only its levels passed. The figures are HSE06's, mostly for Si, Ge and GaN, and no gate oxide or silicon nitride was checked.", "levels": "Passed in HSE06 and DD-r²SCAN, and missed in the other two. 55 of 57 were found, and missed by 0.13 eV on average (10% of the gap), and by up to 0.67. DD-r²SCAN's missed by 0.13, HISS's by 0.18 and r²SCAN's by 0.28. Differences within a host missed by 0.14 eV, which is 90% of their mean size, though those over 0.2 eV had the right sign in 93% of pairs. The only three in oxides (Ga₂O₃ and ZnO) were all about 0.4 eV too shallow (34 to 71% of their depth). HSE06's gaps of GaN and AlN are 8% too narrow, and the other hybrids' 5 to 16% too wide. Oxides' gaps may be further off.", "relaxation_energies": "Missed. 20 were too large by 0.17 eV on average (53% of the measured mean), as an offset and not a factor, and the other hybrids' were larger still. In GaN about 0.07 eV of that comes from how the measured ones are defined. Changes within a host were good to 28%, and those over 0.1 eV had the right sign in 96% of pairs. Ten phonon energies were 37% too low, largely as they leave out the ions beyond the cell.", "light": "Missed. All 16 energies were too low, by 0.45 eV on average (17%; DD-r²SCAN's missed by 12% and HISS's by 11%) and by up to 1.3 in ZnO, though changes over 0.2 eV within a host all had the right sign. Ten widths in GaN were within 11% on average, but their order was unreliable.", "cross_sections": "Missed badly. 30 of 44 got a value. The 16 that release under three times their relaxation energy were off by a median factor of 10, and by up to 10⁵. The other 14 were off by a median factor of about 6,000, and by up to 10¹⁰ or more, nearly all too low, as were all 7 at attractive centres.", "barriers": "Missed. The cross-sections' own had a value for only 11, which missed by 0.02 eV on average, or as much as their size. Of the 16 classical barriers on the curves, 8 were under 0.1 eV, and the rest were 0.12 to 2.3 eV. So a high barrier or a small cross-section here doesn't show that the real capture is slow."}, "known_error": "A random sample, of 69 levels of 25 defects, was repeated in HSE06 in a cell about twice as large, at one k-point. In gaps over 2 eV the levels moved by 0.3% of the gap on average, the relaxation energies by 1.5% of their mean and the barriers by 5% of theirs. In narrower gaps those were 1.3%, 7% and 27%, the last mostly in a few cases. Cross-sections typically moved under twofold, but at worst by over 10⁵ (in Ge). By the later, fuller set of those repeats, about one in nine distances between the minima, and one in seven Huang–Rhys factors, moved by 10% or more. Searching 26 crossings in all coordinates changed their barriers by about 20% of their mean, and lowered 5 by over 0.1 eV. In a small cell, VASP's HSE06 repeated 172 sums of the two relaxation energies to 0.3% of their mean in the wider gaps, and to 0.5% in the narrower. In one more it ended in another electronic state, and was 55% higher. A barrier that rests on an extended curve is rough. Searching 61 defects again, with three times the random moves, found a lower state at 7 of their 183 stable charges (4%).", "definitions": "Q is the mass-weighted distance along the straight line from the higher charge's minimum (x = 0) to the lower's (x = 1). A charge's relaxation energy is its energy at the other's structure above its own minimum. Its phonon energy is from the cell's curvature along Q about that minimum, and its Huang–Rhys factor counts the phonons in its relaxation. A barrier on the curves is the least classical energy at which the two states meet, with the carrier at its band's edge. Tunnelling or a crossing off the line can make a real activation energy far lower, and a repulsive centre's field adds to it. Marcus's is (released − λ)²/4λ, for the mean relaxation energy λ, where the two are within twofold. A capture is inverted if it releases more than the final charge's relaxation energy. Light's energies are vertical ones, between the level and that band's edge. They're given where they lie in the gap and both charges keep the carrier on the defect, and don't show that it glows. A width is at half height, for a Gaussian. It takes one vibration along the line for all those in the cell, and so is narrower than they would give wherever soft and stiff ones both take part. A cross-section is for direct capture by many phonons alone, into one final structure, and is the coefficient over √(3kT/m), with the density-of-states mass. It leaves out capture through excited or hydrogen-like states, other vibrations, Auger capture and light, so a real one can be far larger. The carrier is taken to be in its band, though many oxides trap holes by themselves. A host's atom between the sites, with an empty site beside it, has sometimes just swung aside by about 1 Å, with its bonds whole. A small v is a vacancy.", "notes_with_values_in_HSE06_unless_they_name_another_method": ["Some of these results are doubtful; see the notes after them."], "band_gap_eV": {"HSE06": 5.77, "DD-r²SCAN": 6.95, "HISS": 6.62, "r²SCAN": 4.99}, "level_above_valence_band_eV": {"HSE06": 1.75, "DD-r²SCAN": 2.39, "HISS": 2.31, "r²SCAN": 1.2}, "distance_between_the_minima_u½Å": {"HSE06": 1.04, "DD-r²SCAN": 1.03, "HISS": 1.03, "r²SCAN": 1.01}, "longest_move_of_an_atom_Å": {"HSE06": 0.11, "DD-r²SCAN": 0.11, "HISS": 0.11, "r²SCAN": 0.11}, "part_of_each_relaxation_energy_from_ions_beyond_the_cell_eV": 0.21, "states": [{"charge": 0, "net_spin_μB": 1, "structure_in_HSE06": "One C lies between the sites, with 1 H at 1.09 Å and 3 N at 1.48 to 1.53 Å. One H lies between the sites, with 1 C at 1.09 Å and 4 N at 2.07 to 2.31 Å. A 4-fold site of Si is empty, 1.08 Å from the C and 2.17 Å from the H. Those two atoms are 1.09 Å apart.", "relaxation_energy_eV": {"HSE06": 0.88, "DD-r²SCAN": 0.95, "HISS": 0.99, "r²SCAN": 0.76}, "phonon_energy_meV": {"HSE06": 71, "DD-r²SCAN": 74, "HISS": 76, "r²SCAN": 69}, "Huang_Rhys_factor": {"HSE06": 11.0, "DD-r²SCAN": 12.0, "HISS": 12.0, "r²SCAN": 9.6}}, {"charge": -1, "net_spin_μB": 0, "structure_in_HSE06": "One C lies between the sites, with 1 H at 1.09 Å and 3 N at 1.48 to 1.53 Å. One H lies between the sites, with 1 C at 1.09 Å and 4 N at 2.06 to 2.31 Å. A 4-fold site of Si is empty, 1.07 Å from the C and 2.15 Å from the H. Those two atoms are 1.09 Å apart.", "relaxation_energy_eV": {"HSE06": 0.95, "DD-r²SCAN": 1.01, "HISS": 1.04, "r²SCAN": 0.89}, "phonon_energy_meV": {"HSE06": 79, "DD-r²SCAN": 83, "HISS": 85, "r²SCAN": 78}, "Huang_Rhys_factor": {"HSE06": 11.0, "DD-r²SCAN": 11.0, "HISS": 11.0, "r²SCAN": 10.0}}], "electron_capture": {"reaction": "C_Si–H_i(0) + e⁻ → C_Si–H_i(-1)", "centre": "neutral", "energy_released_eV": {"HSE06": 4.01, "DD-r²SCAN": 4.56, "HISS": 4.32, "r²SCAN": 3.79}, "barrier_on_the_curves_eV": {"DD-r²SCAN": "over 2.5", "HISS": "over 2.5"}, "Marcus's_barrier_eV": {"HSE06": "over 2.5", "DD-r²SCAN": "over 2.5", "HISS": "over 2.5", "r²SCAN": "over 2.5"}, "emitted_light_eV": {"HSE06": 3.06, "DD-r²SCAN": 3.55, "HISS": 3.28, "r²SCAN": 2.9}, "its_width_at_0_K_eV": {"HSE06": 0.68, "DD-r²SCAN": 0.71, "HISS": 0.72, "r²SCAN": 0.66}, "absorbed_light_that_frees_the_carrier_eV": {"HSE06": 4.89, "DD-r²SCAN": 5.51, "HISS": 5.31, "r²SCAN": 4.55}, "doubts_on_the_cross_section": "In HSE06 the capture releases over three times its relaxation energy, where one vibration gives far too little, and other routes usually take over. The coupling along the line is very weak, as it is where symmetry forbids it, so other vibrations, or a band just past the edge, may carry the capture.", "direct_multiphonon_cross_section_at_300_K_cm²": {"HSE06": "under 1e-24", "DD-r²SCAN": "under 1e-24", "HISS": "under 1e-24", "r²SCAN": "under 1e-24"}, "in_HSE06": {"coupling_eV_per_u½Å": 0.0004, "coupling_taken_at": "C_Si–H_i(-1)", "Sommerfeld_factor_at_300_K": 1.0}}, "hole_capture": {"reaction": "C_Si–H_i(-1) + h⁺ → C_Si–H_i(0)", "centre": "attractive", "energy_released_eV": {"HSE06": 1.75, "DD-r²SCAN": 2.39, "HISS": 2.31, "r²SCAN": 1.2}, "barrier_rests_on_an_extended_curve_in": "HSE06, DD-r²SCAN and r²SCAN", "barrier_on_the_curves_eV": {"r²SCAN": 0.09}, "Marcus's_barrier_eV": {"HSE06": 0.19, "DD-r²SCAN": 0.51, "HISS": 0.41, "r²SCAN": 0.04}, "emitted_light_eV": {"HSE06": 0.88, "DD-r²SCAN": 1.44, "HISS": 1.32, "r²SCAN": 0.44}, "its_width_at_0_K_eV": {"HSE06": 0.63, "DD-r²SCAN": 0.67, "HISS": 0.7}, "absorbed_light_that_frees_the_carrier_eV": {"HSE06": 2.71, "DD-r²SCAN": 3.4, "HISS": 3.35, "r²SCAN": 2.09}, "doubts_on_the_cross_section": "An attractive centre often captures much faster through its hydrogen-like states. A value over 4.2e-14 cm² passes what s-wave scattering allows at 300 K, so it only shows that the capture is very fast.", "direct_multiphonon_cross_section_at_300_K_cm²": {"HSE06": 3.9e-15, "DD-r²SCAN": 4.6e-17, "HISS": 2.2e-16, "r²SCAN": 5e-14}, "its_range_among_the_hybrids_in_decades": 1.9, "in_HSE06": {"coupling_eV_per_u½Å": 0.058, "coupling_taken_at": "C_Si–H_i(0)", "Sommerfeld_factor_at_300_K": 21.0, "coefficient_at_300_K_cm³_per_s": 4.5e-08, "cross_section_cm²": {"150 K": 6.7e-15, "450 K": 3.5e-15}, "its_activation_energy_near_300_K_eV": -0.01}}, "agreement_between_methods": {"the_level_lies": {"in the gap's lower half": "HSE06, DD-r²SCAN, HISS and r²SCAN"}, "the_lower_barrier_on_the_curves_is": {"the hole's": "HSE06, DD-r²SCAN, HISS and r²SCAN"}, "the_electron's_capture_is": {"inverted": "HSE06, DD-r²SCAN, HISS and r²SCAN"}, "the_hole's_capture_is": {"inverted": "HSE06, DD-r²SCAN, HISS and r²SCAN"}, "range_of_λ_among_the_hybrids_as_percent_of_its_mean": 10}, "atoms_in_HSE06": {"orbital_that_takes_the_carrier": "By Löwdin's projections at x = 0.5 and one k-point, which can make like atoms differ, it has 68% on N4 (mostly p), 6% on N5 (mostly p) and 6% on N6 (mostly p), and 3% on the half of the atoms that is furthest from the defect.", "bonds_and_near_distances_that_change_most_Å_from_0_to_-1": ["Si2–N4 1.714 → 1.618", "Si1–N4 1.713 → 1.618", "Si2–N10 1.736 → 1.773", "Si1–N9 1.736 → 1.772", "Si1–N8 1.735 → 1.771", "Si2–N7 1.733 → 1.768"], "columns": "atom | place at x = 0, in Å from the defect's middle | move to x = 1, in Å | moments at x = 0 and 1, in μB | Bader charges likewise", "nearest_atoms": ["C1 | 0.04 0.00 0.00 | 0.00 0.01 0.00 | 0.00 0.00 | 0.95 0.95", "H1 | -0.01 -1.08 0.00 | -0.01 0.01 0.00 | 0.00 0.00 | 0.02 0.02", "N1 | 1.48 0.35 0.00 | 0.00 0.00 0.00 | 0.00 0.00 | -1.90 -1.91", "N2 | -0.70 0.39 -1.28 | 0.00 0.00 -0.01 | 0.00 0.00 | -1.90 -1.90", "N3 | -0.70 0.39 1.28 | 0.00 0.00 0.01 | 0.00 0.00 | -1.90 -1.90", "N4 | 0.20 2.92 0.00 | -0.01 -0.01 0.00 | 0.68 0.00 | -1.69 -2.31", "Si1 | -1.23 3.87 0.00 | 0.08 -0.05 0.00 | 0.05 0.00 | 3.19 3.18", "Si2 | 1.81 3.53 0.00 | -0.09 -0.05 0.00 | 0.05 0.00 | 3.19 3.18", "N5 | 0.18 2.79 2.78 | 0.00 0.00 0.11 | 0.06 0.00 | -2.35 -2.39", "N6 | 0.18 2.79 -2.78 | 0.00 0.00 -0.10 | 0.06 0.00 | -2.35 -2.39", "N7 | 2.63 3.04 1.44 | 0.00 -0.01 0.00 | 0.01 0.00 | -2.39 -2.40", "N8 | -1.26 4.81 -1.46 | -0.02 0.00 -0.01 | 0.01 0.00 | -2.39 -2.40", "N9 | -1.26 4.81 1.46 | -0.02 0.00 0.01 | 0.01 0.00 | -2.39 -2.40", "N10 | 1.68 5.26 -0.01 | 0.01 -0.01 0.00 | 0.00 0.00 | -2.40 -2.40"]}, "curves_in_HSE06": {"columns": "x | Q in u½Å | the cell's energy in eV above its own minimum, of C_Si–H_i(0) | of C_Si–H_i(-1). Brackets mark a point that the curve leaves out, as one charge's electrons are changing their state there or before it, and a dash one that wasn't obtained.", "points": ["-1.52 | -1.57 | 1.388 | 4.247", "-0.98 | -1.01 | 0.590 | 2.722", "-0.46 | -0.48 | 0.135 | 1.544", "0.00 | 0.00 | 0.000 | 0.748", "0.25 | 0.26 | 0.041 | 0.429", "0.50 | 0.52 | 0.165 | 0.194", "0.75 | 0.78 | 0.375 | 0.049", "1.00 | 1.04 | 0.670 | 0.000", "1.42 | 1.47 | 1.351 | 0.149", "1.84 | 1.91 | (2.134) | 0.613", "2.26 | 2.34 | – | 1.415", "2.68 | 2.77 | – | 2.618"]}, "host_crystal": {"primitive_cell_Å": ["0.0000 0.0000 -2.9061", "3.8027 -6.5865 0.0000", "-7.6055 0.0000 0.0000"], "supercell_matrix": [[0, 2, 1], [0, 1, -1], [-4, -1, 0]], "nearest_image_Å": 13.2, "means_over_directions_in_r²SCAN": {"optical_permittivity": 4.02, "static_permittivity": 7.75, "mean_longitudinal_optical_phonon_meV": 130}, "masses_of_one_band_and_valley_in_HSE06": {"electron": {"density_of_states": 0.71, "harmonic_mean": 0.47}, "hole": {"density_of_states": 1.0, "harmonic_mean": 0.96}}}, "notes_on_the_results": {"notes_with_values_in_HSE06_unless_they_name_another_method": ["This C_Si–H_i(0) lies 1.04 eV above the lowest that was found at that charge, and so is metastable. The level between the two charges' lowest states is at 2.79 eV from the valence band's edge.", "In C_Si–H_i(0), C has left its site.", "C_Si–H_i(0) is never the lowest charge (a negative U), by at least 0.08 eV: +1 and -1 are equal at 2.87 eV from the valence band's edge.", "In C_Si–H_i(-1), C has left its site."]}, "run_times": ["HSE06 relaxation and search for lower electronic states in our DFT code, 4 runs (169 atoms): 23 to 32 s each on one H200.", "HSE06 in our DFT code: both charges' relaxations, the points of both curves, and the searches for lower electronic states (169 atoms): 125 s on one H200.", "HSE06 relaxation of the perfect supercell, and band edges in the primitive cell, in our DFT code (168 atoms): 27 s on one H200.", "HSE06 electron–phonon couplings with the band edges in our DFT code (169 atoms): 97 s on one H200.", "DD-r²SCAN in our DFT code: both charges' relaxations, the points of both curves, and the searches for lower electronic states (169 atoms): 195 s on one H200.", "DD-r²SCAN relaxation of the perfect supercell, and band edges in the primitive cell, in our DFT code (168 atoms): 17 s on one H200.", "HISS in our DFT code: both charges' relaxations, the points of both curves, and the searches for lower electronic states (169 atoms): 195 s on one H200.", "HISS relaxation of the perfect supercell, and band edges in the primitive cell, in our DFT code (168 atoms): 37 s on one H200.", "r²SCAN in our DFT code: both charges' relaxations, the points of both curves, and the searches for lower electronic states (169 atoms): 405 s on 32 vCPUs (AMD EPYC).", "r²SCAN relaxation of the perfect supercell, and band edges in the primitive cell, in our DFT code (168 atoms): 12 s on 32 vCPUs (AMD EPYC)."]}